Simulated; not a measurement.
{"formula": "SrVHO2", "space_group": "P4/mmm", "property": "refractive index and optical absorption", "method": {"name": "r²SCAN by independent particles, moved to HSE06's gap, without excitons, local fields, phonons or spin–orbit coupling", "program": "dft", "known_error": "We have no test on magnets, and in our tests on 54 other crystals with direct gaps over 1.2 eV, it missed the refractive index measured below the gap by 3% on average."}, "notes": ["HSE06 can hold up moments and open a false gap in a compound that is really a metal, as many with one d electron or a mixed valence are.", "The onsets share the error of HSE06's gap. In our tests on seven magnetic oxides of Ti or V, HSE06's gap was 0.9 to 2.2 eV wider than the measured one.", "The remaining notes are on the crystal's structure and ground state.", "r²SCAN can choose the wrong magnetic order, or give one to a crystal that really has none."], "caution": "Some of these results are doubtful; see the notes after them.", "structure": {"cell": {"a": 3.929, "c": 3.661}, "sites": [["Sr", "1a", 0, 0, 0], ["V", "1d", 0.5, 0.5, 0.5], ["O", "2e", 0, 0.5, 0.5], ["H", "1c", 0.5, 0.5, 0]], "relaxed_in": "r²SCAN", "starting_structure": "a calculated one from the Open Quantum Materials Database"}, "values": {"refractive_index_at_long_wavelengths": 2.19, "electronic_permittivity": 4.81, "refractive_index_at_589_nm": 2.28, "refractive_index_at_589_nm_by_polarisation": {"across c": 2.31, "along c": 2.23}, "birefringence_at_long_wavelengths": 0.081, "birefringence_at_589_nm": 0.082, "abbe_number": null, "onset_of_direct_absorption_at_1_per_μm_eV": 3.63, "onset_above_band_gap_eV": 1.42, "onset_of_direct_absorption_at_10_per_μm_eV": 3.73, "direct_absorption_at_589_nm_per_μm": 0, "efficiency_of_an_ideal_solar_cell_0.5_μm_thick_by_direct_absorption_percent": 1.4}, "ground_state": {"method": "r²SCAN", "program": "dft", "energy_above_hull_meV_per_atom": 0, "magnetic_order": "antiferromagnetic"}, "notes_on_the_results": {"notes": ["Every transition is moved up by 1.96 eV, which makes the least direct gap 2.49 eV, as in HSE06. The band gap in HSE06 is 2.21 eV, and without phonons nothing is absorbed between the two.", "The transition across r²SCAN's least direct gap is forbidden or nearly so: its Kane energy 2|p|²/m is under 0.01 eV. The first transition at that point whose mean Kane energy is 1 eV or more lies 2.39 eV higher.", "Direct absorption that is under 1 per μm, but can still matter in a thick piece, begins at the least direct gap of 2.49 eV.", "Some polarisation reaches 1 per μm at 3.62 eV, and at 3.81 eV all of them do, a spread of 0.19 eV. By axis, it is first reached at 3.81 eV across c and 3.62 eV along c.", "Up to 9 eV, the mean ε₂, smoothed, has peaks of 2.0 at 3.9 eV, 7.9 at 5.0 eV, 4.0 at 6.0 eV and 4.1 at 7.4 eV.", "The mean index rises by 0.0762 from 656 to 486 nm, for an Abbe number of 16.8, which doesn't count, since the crystal absorbs at or near those wavelengths.", "Sunlight (AM1.5G) offers 10.5 mA/cm² above the band gap of 2.21 eV, of which a film 500 nm thick on a mirror, with no reflection at its front, absorbs 0.9 by direct transitions. With only the radiative loss of a perfect absorber with that gap, a film's efficiency would be 1.4%. That is as uncertain as the absorption near the edge.", "The shift exceeds the gap that it corrects, so the strength of the absorption near the edge is uncertain. Where that absorption is strong, the index is uncertain too, even at long wavelengths. In a magnet one shift for all transitions is crude, and those within an ion's own shell, which colour many such crystals, are missing.", "The remaining notes are on the crystal's structure and ground state.", "Without a U, the gap in r²SCAN of a compound with moments on an open d shell can be several times too narrow."]}, "run_times": {"this_property": ["HSE06 single point with band energies (10 atoms, 75 k-points, bands at 5 k-points, spin-polarised): 20 s on 16 vCPUs (AMD EPYC).", "r²SCAN single point with independent-particle optics, 2 runs (10 atoms, 7×7×7 k-mesh, spin-polarised): 16 s (1 k-point for the optics, 33 empty bands) and 2.3 min (47 empty bands) on 4 vCPUs (AMD EPYC).", "Together these used 16 vCPU-minutes."]}}